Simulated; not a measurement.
{"material": "amorphous SiO₂/largely crystalline HfO₂ with an oxide layer of 75% B and 25% Pm", "family": "dipole layers between amorphous silica and largely crystalline hafnia", "design": {"dopant": "B", "codopant": "Pm", "share": 25}, "added_cations_1e14_per_cm2": {"B": 5.44, "Pm": 1.81}, "method": "Learned potentials made this structure. NEP89 quenched the two films, and PET-MAD relaxed them, and then, with every mass set to 25 u, melted the middle of the stack at 5000 K, held it at 3200 K for 4.5 ps, cooled it to 1400 K in 9 ps and then to 100 K, and relaxed it. r²SCAN in our DFT code at 500 eV (PAW, Γ point, dipole correction) then relaxed it for up to 12 steps, towards 0.12 eV/Å. Atoms tagged 0 stayed where the potentials put them, and those tagged 2 moved as one body. The undoped stacks' and crystalline oxides' values were calculated beforehand in our DFT code, with the same PAW files. A threshold shift is the vacuum step of a blank, which is the same stack with a layer of HfO₂, less this stack's. The learned potential is poor for open 4f shells, so it melted La in place of Pm, and only the DFT relaxation tells the two apart. There Pm is trivalent, with its 4f electrons held in the core, so their levels are left out of the gap.", "check_against_measurements": "This method missed its check: for six elements, differences between mean shifts were 0.32 V off, where 0.25 was allowed and predicting no change gives 0.44. That supports a large change's direction, and not its size. The other quantities are unchecked. No measured shift was compared for B. No measured shift was compared for Pm.", "limits": "There is no silicon channel, gate metal or fixed charge, and the layer was put at the interface by hand. The potentials have no explicit long-range electrostatics. PET-MAD's energies favour large dipoles more than r²SCAN's do, so it probably exaggerates differences between layers. The slab's free faces can set its gap. The melt's height is fixed by an assumed volume for each oxide, which the added thickness mostly repeats.", "note": "This is one small glass. Its step scatters from glass to glass by 0.6 to 1.2 V, depending on the layer, so only the mean of many is a prediction. A state's shares are as our DFT code divides it among the atoms, and another division would give other shares.", "caution": "Some of these results are doubtful; see the notes after them.", "zero_of_the_shifts": "The blank only adds HfO₂ to HfO₂, which should shift nothing, yet its vacuum step lies 0.26 ± 0.05 V from that of the stack with no layer, for an unknown cause. So the zero of these shifts is unsure by about that much, and those from the blank were mostly more negative than the measured ones.", "threshold_shift_of_all_cells_V": {"mean": -0.311, "standard_error": 0.077, "cells": 128, "mean_from_the_stack_with_no_layer": -0.047}, "r2SCAN": {"vacuum_step_hafnia_less_silica_eV": -1.383, "slab_gap_eV": 3.717, "highest_filled_state_shares": {"O": 0.95, "Si": 0.03, "Hf": 0.0, "B": 0.0, "Pm": 0.02}, "lowest_empty_state_shares": {"O": 0.38, "Si": 0.0, "Hf": 0.62, "B": 0.0, "Pm": 0.0}, "threshold_shift_V": -0.188, "largest_force_left_eV_per_angstrom": 0.101, "dopants": {"B": {"effective_coordination_number": 3.13, "oxygen_bond_angstrom": 1.378, "share_of_its_oxygens_on_Si": 0.38, "share_of_its_oxygens_on_Hf": 0.62}, "Pm": {"effective_coordination_number": 4.64, "oxygen_bond_angstrom": 2.338, "share_of_its_oxygens_on_Si": 0.5, "share_of_its_oxygens_on_Hf": 0.5}}, "Si_O_Si_bridges": 42, "oxygens_on_one_Si": 12, "O_O_bonds": 0}, "structure_from_the_learned_potentials": {"cell_angstrom": [10.5, 10.5, 29.0], "elements": "O Si Si O O Si Si O O Si O O O O O O Si Si O O O O O Si O O O O O Si O O Si Si Si O O O O O Si O Si O O Si O Si O O O O O O Si Si Si O Si O Si O O O O O Si Si Si O O O O O O O Hf O O Hf Hf O Hf O Hf O O Hf O O O Hf O O Hf O Hf O O Hf O O O O Hf O O O Hf Hf O O O Hf O Hf O Hf O O O Hf O Hf O Hf O O O Hf O O Hf O O Hf O Hf O O O Hf O O B Pm O B B B Pm O O O B O O O O O O O B O", "tags": "01110110100100100000110011110000010110001101001101000110001101001101100012212112121121211212222111121122221221122221211121122112121112212211212211111111111111111111", "positions_angstrom": [[3.617, 1.126, 7.543], [9.975, 1.874, 11.99], [5.507, 3.454, 12.022], [7.683, 0.434, 10.24], [2.63, 7.328, 5.716], [7.118, 5.958, 11.86], [2.076, 0.88, 11.357], [6.095, 4.151, 5.954], [7.22, 6.91, 13.225], [1.507, 3.139, 6.339], [9.418, 0.23, 6.17], [2.135, 8.209, 10.194], [2.141, 4.634, 6.1], [0.182, 6.115, 6.162], [5.91, 6.482, 10.924], [10.441, 2.784, 6.007], [6.279, 2.517, 6.144], [1.749, 6.162, 6.492], [7.219, 9.412, 7.022], [8.988, 1.961, 8.093], [1.601, 7.645, 12.642], [5.742, 2.406, 13.256], [2.459, 2.173, 5.442], [8.832, 9.543, 7.123], [4.043, 4.139, 12.027], [4.611, 8.66, 11.259], [5.116, 6.397, 16.059], [0.578, 5.462, 10.766], [9.32, 8.074, 6.727], [2.61, 7.685, 8.812], [4.846, 8.746, 6.483], [6.202, 2.205, 7.743], [6.778, 5.261, 6.944], [4.61, 9.874, 12.332], [9.443, 6.507, 7.098], [9.914, 1.664, 10.386], [3.466, 0.464, 12.074], [1.699, 2.822, 7.934], [9.465, 6.393, 8.73], [7.808, 2.2, 5.692], [7.637, 10.476, 11.787], [8.502, 5.939, 11.088], [3.26, 8.761, 6.26], [10.144, 7.939, 10.797], [5.09, 1.649, 5.427], [9.194, 1.832, 6.468], [2.589, 1.562, 9.971], [1.068, 8.456, 11.38], [9.324, 9.931, 8.622], [6.707, 4.526, 12.388], [3.969, 6.852, 9.126], [2.619, 8.9, 7.738], [6.53, 4.688, 8.444], [8.792, 0.851, 12.584], [2.368, 1.352, 16.26], [3.077, 2.262, 8.57], [6.088, 8.315, 7.389], [6.265, 6.781, 6.899], [9.855, 6.397, 10.314], [9.51, 3.273, 12.674], [3.602, 1.123, 5.912], [1.076, 10.092, 11.383], [8.343, 5.433, 6.599], [1.749, 6.509, 8.1], [5.928, 2.971, 10.429], [6.095, 0.074, 12.347], [5.746, 3.326, 8.821], [8.978, 0.877, 9.315], [5.095, 7.577, 10.111], [5.972, 8.356, 9.022], [3.092, 10.142, 5.41], [4.138, 3.494, 8.67], [6.854, 5.076, 15.445], [0.261, 7.935, 21.567], [0.31, 9.686, 23.522], [6.926, 9.805, 19.859], [1.676, 9.685, 22.047], [4.503, 3.046, 19.308], [7.908, 8.906, 12.157], [6.925, 2.678, 22.065], [0.388, 7.829, 19.265], [5.513, 0.933, 21.577], [7.081, 7.318, 15.814], [4.464, 9.842, 19.591], [9.516, 4.429, 23.157], [10.429, 6.128, 18.06], [8.368, 9.682, 23.587], [10.479, 4.424, 19.083], [2.82, 0.792, 17.704], [8.036, 4.428, 21.779], [6.884, 2.453, 19.999], [6.925, 6.179, 22.065], [3.111, 9.683, 23.581], [8.37, 6.182, 23.587], [1.676, 2.684, 22.044], [4.077, 7.558, 18.511], [6.673, 4.367, 19.386], [2.64, 2.943, 16.247], [1.687, 8.015, 17.715], [6.928, 9.68, 22.061], [1.574, 9.436, 19.876], [6.797, 8.325, 17.532], [5.555, 2.678, 23.538], [5.509, 4.428, 21.579], [1.674, 6.185, 22.047], [2.791, 7.935, 21.763], [3.165, 4.878, 17.529], [8.039, 7.93, 21.774], [9.515, 7.931, 23.157], [9.564, 1.847, 16.574], [6.611, 6.319, 19.958], [5.51, 7.924, 21.578], [8.369, 2.678, 23.59], [9.517, 0.932, 23.156], [5.555, 6.177, 23.538], [2.908, 9.47, 18.447], [0.259, 4.434, 21.566], [8.036, 10.183, 18.084], [7.837, 2.867, 15.678], [8.936, 4.613, 14.573], [0.312, 2.684, 23.523], [5.794, 8.108, 19.377], [6.185, 0.811, 17.667], [4.258, 4.432, 23.159], [5.554, 9.681, 23.528], [3.094, 4.386, 19.547], [1.629, 5.945, 19.915], [2.793, 0.932, 21.761], [9.243, 1.275, 18.357], [4.258, 7.931, 23.159], [8.598, 4.343, 19.187], [3.556, 8.909, 16.082], [5.403, 1.187, 19.423], [2.789, 4.437, 21.763], [0.311, 6.182, 23.524], [3.214, 6.952, 16.698], [0.264, 0.938, 21.565], [4.259, 0.931, 23.158], [0.818, 1.136, 15.929], [1.623, 3.18, 19.668], [8.042, 0.931, 21.77], [10.457, 5.595, 16.017], [3.112, 2.684, 23.574], [3.112, 6.185, 23.578], [3.705, 9.755, 15.028], [2.125, 5.376, 12.376], [8.962, 6.892, 15.889], [3.531, 3.898, 16.56], [5.639, 5.011, 16.315], [7.431, 8.272, 13.265], [6.282, 1.168, 15.026], [4.372, 9.362, 13.885], [1.761, 6.268, 15.592], [0.603, 4.514, 14.056], [7.8, 4.132, 15.205], [1.107, 1.88, 12.254], [7.109, 8.837, 14.472], [3.391, 0.606, 15.159], [8.334, 0.298, 16.12], [6.071, 4.858, 17.65], [9.376, 8.826, 18.67], [4.719, 3.967, 15.928], [9.894, 4.078, 13.689], [10.357, 3.784, 17.075]]}, "structure_after_r2SCAN": {"cell_angstrom": [10.5, 10.5, 29.0], "elements": "O Si Si O O Si Si O O Si O O O O O O Si Si O O O O O Si O O O O O Si O O Si Si Si O O O O O Si O Si O O Si O Si O O O O O O Si Si Si O Si O Si O O O O O Si Si Si O O O O O O O Hf O O Hf Hf O Hf O Hf O O Hf O O O Hf O O Hf O Hf O O Hf O O O O Hf O O O Hf Hf O O O Hf O Hf O Hf O O O Hf O Hf O Hf O O O Hf O O Hf O O Hf O Hf O O O Hf O O B Pm O B B B Pm O O O B O O O O O O O B O", "tags": "01110110100100100000110011110000010110001101001101000110001101001101100012212112121121211212222111121122221221122221211121122112121112212211212211111111111111111111", "positions_angstrom": [[3.617, 1.126, 7.543], [10.002, 1.772, 11.908], [5.465, 3.486, 11.97], [7.642, 0.567, 10.113], [2.63, 7.328, 5.716], [7.182, 5.885, 11.75], [2.055, 0.831, 11.315], [6.095, 4.151, 5.954], [7.242, 6.959, 13.031], [1.507, 3.139, 6.339], [9.418, 0.23, 6.17], [2.165, 8.275, 10.173], [2.141, 4.634, 6.1], [0.182, 6.115, 6.162], [6.034, 6.385, 10.745], [10.441, 2.784, 6.007], [6.279, 2.517, 6.144], [1.749, 6.162, 6.492], [7.219, 9.412, 7.022], [8.988, 1.961, 8.093], [1.689, 7.682, 12.621], [5.642, 2.388, 13.132], [2.459, 2.173, 5.442], [8.832, 9.543, 7.123], [4.054, 4.266, 11.961], [4.684, 8.523, 11.283], [5.064, 6.522, 15.532], [0.706, 5.471, 10.737], [9.32, 8.074, 6.727], [2.61, 7.685, 8.812], [4.846, 8.746, 6.483], [6.202, 2.205, 7.743], [6.778, 5.261, 6.944], [4.656, 9.837, 12.212], [9.443, 6.507, 7.098], [10.013, 1.565, 10.315], [3.453, 0.339, 11.954], [1.699, 2.822, 7.934], [9.465, 6.393, 8.73], [7.808, 2.2, 5.692], [7.623, 10.485, 11.602], [8.622, 5.799, 11.097], [3.26, 8.761, 6.26], [10.181, 7.878, 10.803], [5.09, 1.649, 5.427], [9.194, 1.832, 6.468], [2.573, 1.559, 9.962], [1.091, 8.44, 11.362], [9.324, 9.931, 8.622], [6.716, 4.505, 12.359], [3.969, 6.852, 9.126], [2.619, 8.9, 7.738], [6.53, 4.688, 8.444], [8.799, 0.751, 12.47], [2.442, 1.434, 15.998], [3.077, 2.262, 8.57], [6.088, 8.315, 7.389], [6.265, 6.781, 6.899], [9.935, 6.339, 10.294], [9.432, 3.176, 12.465], [3.602, 1.123, 5.912], [1.021, 10.07, 11.363], [8.343, 5.433, 6.599], [1.749, 6.509, 8.1], [5.918, 2.978, 10.412], [6.102, 0.098, 12.175], [5.746, 3.326, 8.821], [8.999, 0.879, 9.268], [5.136, 7.506, 10.077], [5.972, 8.356, 9.022], [3.092, 10.142, 5.41], [4.138, 3.494, 8.67], [6.821, 5.105, 15.064], [0.16, 7.974, 21.034], [0.209, 9.725, 22.989], [6.859, 9.84, 19.359], [1.575, 9.724, 21.514], [4.419, 3.12, 18.755], [7.864, 8.884, 11.79], [6.824, 2.717, 21.532], [0.332, 7.856, 18.782], [5.412, 0.972, 21.044], [7.082, 7.339, 15.37], [4.422, 9.828, 19.121], [9.415, 4.468, 22.624], [10.329, 6.148, 17.617], [8.267, 9.721, 23.054], [10.382, 4.441, 18.626], [3.035, 0.923, 17.426], [7.935, 4.467, 21.246], [6.746, 2.469, 19.455], [6.823, 6.218, 21.532], [3.01, 9.722, 23.048], [8.269, 6.221, 23.054], [1.574, 2.723, 21.511], [4.008, 7.55, 18.074], [6.574, 4.4, 18.866], [2.589, 3.024, 15.877], [1.63, 8.016, 17.253], [6.827, 9.719, 21.528], [1.474, 9.494, 19.367], [6.758, 8.386, 17.06], [5.453, 2.717, 23.004], [5.408, 4.466, 21.046], [1.573, 6.224, 21.514], [2.69, 7.974, 21.23], [3.084, 4.994, 17.075], [7.938, 7.969, 21.24], [9.414, 7.97, 22.624], [9.601, 1.868, 16.202], [6.571, 6.349, 19.451], [5.409, 7.963, 21.045], [8.268, 2.717, 23.057], [9.416, 0.97, 22.623], [5.454, 6.215, 23.005], [2.866, 9.496, 17.994], [0.158, 4.472, 21.032], [8.018, 10.224, 17.667], [7.818, 2.87, 15.285], [8.9, 4.662, 14.23], [0.211, 2.723, 22.99], [5.743, 8.128, 18.869], [6.126, 0.825, 17.129], [4.157, 4.471, 22.626], [5.453, 9.719, 22.995], [3.016, 4.441, 19.062], [1.548, 5.991, 19.413], [2.692, 0.971, 21.228], [9.2, 1.343, 17.972], [4.157, 7.97, 22.626], [8.49, 4.327, 18.621], [3.465, 9.053, 15.854], [5.251, 1.227, 18.853], [2.688, 4.476, 21.23], [0.21, 6.221, 22.99], [3.163, 7.005, 16.242], [0.163, 0.977, 21.032], [4.158, 0.97, 22.624], [0.896, 1.082, 15.777], [1.558, 3.214, 19.161], [7.94, 0.97, 21.237], [10.428, 5.645, 15.599], [3.011, 2.722, 23.041], [3.011, 6.224, 23.045], [3.734, 9.878, 14.82], [2.174, 5.447, 12.408], [8.966, 6.964, 15.46], [3.46, 4.02, 16.114], [5.548, 5.125, 15.832], [7.462, 8.322, 12.955], [6.405, 1.045, 14.709], [4.507, 9.412, 13.791], [1.761, 6.256, 15.096], [0.566, 4.456, 13.738], [7.751, 4.14, 14.828], [1.109, 1.805, 12.268], [7.181, 8.964, 14.126], [3.443, 0.718, 14.872], [8.418, 0.314, 15.725], [5.907, 4.994, 17.191], [9.316, 8.842, 18.194], [4.598, 4.131, 15.419], [9.841, 4.06, 13.385], [10.347, 3.814, 16.63]]}, "notes_on_the_results": {"known_limit": "Where our DFT code holds a lanthanide's 4f shell in the core, it uses pslibrary's PAW files with an added f projector. That projector was set by agreement with VASP, so a repeat in VASP isn't wholly independent. "}, "run_times": ["melt and quench of 2 cells with the learned potential PET-MAD, 64 runs (164 atoms): 3,337 to 7,454 s each on 4 vCPUs (AMD EPYC).", "r²SCAN relaxation in our DFT code, 128 runs (164 atoms): 127 to 736 s each on 16 vCPUs (AMD EPYC, Intel Xeon).", "HSE06 single point in our DFT code, 4 runs (164 atoms): 388 to 731 s each on 16 vCPUs (AMD EPYC, Intel Xeon)."]}